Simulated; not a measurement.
{"formula": "La3ZnAlS7", "space_group": "P6_3", "property": "point defect", "of": {"defect": "In on Zn's site"}, "method": {"name": "HSE06 supercell at one k-point, with the atoms held where r²SCAN left them after a search in PBEsol, and corrected for its size", "program": "VASP 6.6.1, with our DFT code for the band gap and the permittivities, and pydefect 0.10.1 for the correction"}, "notes": ["Charges from +1 to −3 were calculated, in a supercell of 48 atoms whose images lie 10.3 Å apart. There, at one mean-value k-point, away from Γ, VASP relaxed 17 defect structures with PBEsol, and then, with r²SCAN, the best at each charge that the defect held. A relaxation stops, often at its first step in the second functional, once it is predicted to gain under 4 meV more in the first or 8 meV in the second, and that gain is counted. One that runs out of steps may have up to 50 meV left. The size correction (after Kumagai and Oba) uses a static permittivity of 14.9 to 16.4 by axis.", "Only the nearest neighbours are listed, so longer bonds may be left out.", "The remaining notes are on the crystal's structure and ground state.", "The gap in r²SCAN is typically 20 to 30% too narrow, by our tests."], "caution": "Some of these results are doubtful; see the notes after them.", "structure": {"cell": {"a": 10.277, "c": 6.118}, "sites": [["La", "6c", 0.1377, 0.3752, 0], ["Zn", "2a", 0, 0, 0.0635], ["Al", "2b", "1/3", "2/3", 0.4189], ["S", "2b", "1/3", "2/3", 0.7827], ["S", "6c", 0.0927, 0.2486, 0.5334], ["S", "6c", 0.1037, 0.5831, 0.2723]], "relaxed_in": "r²SCAN", "starting_structure": "a calculated one from the Materials Project"}, "values": {"host_band_gap_eV": 3.31, "stable_charges": null, "transition_levels": [{"charges": "+1/0", "above_valence_band_eV": 2.3, "below_conduction_band_eV": 1.01}, {"charges": "0/-1", "above_valence_band_eV": 2.34, "below_conduction_band_eV": 0.97}, {"charges": "-1/-3", "above_valence_band_eV": null, "below_conduction_band_eV": null}]}, "ground_state": {"method": "r²SCAN", "program": "our DFT code", "energy_above_hull_meV_per_atom": 7, "magnetic_order": "none"}, "notes_on_the_results": {"notes": ["VASP then ran HSE06 on five of the defect's structures and on the perfect cell, with the atoms held. Those are the states that were stable in r²SCAN or might become so, and the hybrid hasn't tested any other charge. The valence-band top is the perfect cell's highest level, moved by r²SCAN's step from its k-point to the true top, and the gap of 3.3 eV is HSE06's by our DFT code.", "The study in r²SCAN has these doubts. At a charge of −3, but for the move of the conduction-band bottom to HSE06's, electrons are bound hardly more deeply than in the perfect crystal, if at all, and may lie on the host. So that charge isn't counted. Whether a charge more negative than −1 is stable isn't known, since that turns on an energy that this method can't give. The hybrid ran only on its structures, so a level beside a charge of −3 isn't settled here either.", "As the Fermi level rises through the gap, the defect's charge seems to go from +1 to 0, then −1, then −3. (+1/0) lies 2.30 eV above the valence-band top and 1.01 eV below the conduction-band bottom. (0/−1) lies 2.34 eV above the valence-band top and 0.97 eV below the conduction-band bottom. (−1/−3) isn't settled, and came out 3.07 eV above the valence-band top and 0.24 eV below the conduction-band bottom. It takes more than one electron at once (negative U), and there the charge −2 lies 0.27 eV higher.", "Counting from the valence-band top, the study from r²SCAN's energies, in the same gap, has (+1/0) at 2.23 eV; (0/−1) at 2.32 eV; (−1/−3) at 3.04 eV. Not all of that study's levels are settled.", "At a charge of +1, it has 6 S at 2.46 to 2.99 Å and 1 Zn at 2.91 Å, where Zn had 3 S at 2.24 Å and 1 Zn at 3.06 Å, and lies 0.9 Å off the site, and one Zn atom has moved 0.7 Å away from the defect's site. At a charge of 0, with one unpaired electron and 44% of the atoms' spin on one In, it has 3 S at 2.48 Å and 1 Zn at 2.68 Å, where Zn had 3 S at 2.24 Å, and lies 0.6 Å off the site. At a charge of −1, it has 2 Zn at 2.50 to 3.54 Å, 3 S at 2.54 Å and 3 La at 3.53 Å, where Zn had 3 S at 2.24 Å, 1 Zn at 3.06 Å and 3 La at 3.40 Å, and lies 0.6 Å off the site. At a charge of −3, it has 2 Zn at 2.54 Å, 3 S at 2.64 to 2.85 Å and 3 La at 3.27 to 3.48 Å, where Zn had 3 S at 2.24 Å and 3 La at 3.40 Å.", "Much of the conduction-band bottom lies on La, whose 4f levels r²SCAN misplaces, so the defect's levels are less sure than usual. That near the conduction-band bottom, and at so high a charge, (−1/−3) may not lie in the gap at all, given the error of the correction for the cell's size.", "The charge 0 is stable by only 0.02 eV, which is within this method's error, so it may not be stable at all. HSE06 often makes so wide a gap too narrow, by a few tenths of an eV or, in the widest, by over 2 eV, so levels may lie further from one edge or both than is given, and one just inside the true gap may be missed.", "The remaining notes are on the crystal's structure and ground state.", "The crystal's relaxation moved far from the starting structure."], "on_the_method": {"known_error": "Twenty donors' levels were 0.13 eV from measured ones on average, but the eight deeper than 0.1 eV were 0.3 off and the worst 1.2."}}, "run_times": {"this_property": ["Our DFT code, r²SCAN single point (24 atoms, 36 k-points): 20 s on 4 vCPUs (AMD EPYC).", "Our DFT code, HSE06 single point with band energies (24 atoms, 36 k-points, bands at 4 k-points): 4.5 min on 32 vCPUs (AMD EPYC).", "Our DFT code, r²SCAN single point with band energies (24 atoms, 45 k-points, bands at 4 k-points): 27 s on 4 vCPUs (AMD EPYC).", "Our DFT code, r²SCAN DFPT Γ-point phonons, permittivity and Born charges with their ground state (24 atoms, 45 k-points, further k-points of its own for the field's response): 2.3 min on 16 vCPUs (AMD EPYC).", "pydefect, finite-size charge corrections, 22 runs: 2 to 3 s each on 4 vCPUs, summing to 61 s.", "Its runs, timed or not, include those on the perfect crystal, and the semilocal search for the defect's structures."]}}